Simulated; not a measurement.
{"material": "amorphous SiO₂/largely crystalline HfO₂ with an oxide layer of Y, at 3.6×10¹⁴ cations/cm²", "family": "thinner and thicker dipole layers between amorphous silica and largely crystalline hafnia", "design": {"dopant": "Y", "codopant": null, "share": 50, "cations": 4}, "added_cations_1e14_per_cm2": {"Y": 3.63}, "method": "Learned potentials made this structure. NEP89 quenched the two films, and PET-MAD relaxed them, and then, with every mass set to 25 u, melted the middle of the stack at 5000 K, held it at 3200 K for 4.5 ps, cooled it to 1400 K in 9 ps and then to 100 K, and relaxed it. r²SCAN at 500 eV (PAW, Γ point, dipole correction) then relaxed it for up to 12 steps, towards 0.12 eV/Å. Atoms tagged 0 stayed where the potentials put them, and those tagged 2 moved as one body. The undoped stacks' and crystalline oxides' values were calculated beforehand in the DFT code, with the same PAW files. A threshold shift is the vacuum step of a blank, which is the same stack with a layer of HfO₂, less this stack's. The blank's layer has as many cations as this one. What HSE06 adds to the blank is taken from a blank with eight. No cell was tested for whether bonds still join the silica to the hafnia.", "check_against_measurements": "At this dose the method failed its check. With La, Al and Y, mean shifts from the blank were 0.165 V off, where predicting no shift gives 0.166, though the three came out in the measured order. From the stack with no layer, which wasn't the check's zero, they were 0.05 V off. The measured values were interpolated or scaled from other doses, and the other elements and quantities are unchecked at this one. Measured with Y alone, in other stacks: −0.14 V for 0.1 nm of its oxide, and −0.22 V for 0.7 nm (Zheng et al., IEEE Transactions on Electron Devices, 2022).", "limits": "There is no silicon channel, gate metal or fixed charge, and the layer was put at the interface by hand. The potentials have no explicit long-range electrostatics. PET-MAD's energies favour large dipoles more than r²SCAN's do, so it probably exaggerates differences between layers. The slab's free faces can set its gap. The melt's height is fixed by an assumed volume for each oxide, which the added thickness mostly repeats.", "note": "This is one small glass. Its step scatters from glass to glass by 0.6 to 1.2 V, depending on the layer, so only the mean of many is a prediction. A state's shares are as the DFT code divides it among the atoms, and another division would give other shares.", "zero_of_the_shifts": "The blank only adds HfO₂ to HfO₂, which should shift nothing, yet its vacuum step lies 0.21 ± 0.05 V from that of the stack with no layer, for an unknown cause. So the zero of these shifts is unsure by about that much, and those from the blank were mostly more negative than the measured ones. This layer's mean shift is negative from the blank and positive from the stack with no layer, so the calculation doesn't show which way it moves a threshold.", "threshold_shift_of_all_cells_V": {"mean": -0.165, "standard_error": 0.071, "cells": 128, "mean_from_the_stack_with_no_layer": 0.048}, "r2SCAN": {"vacuum_step_hafnia_less_silica_eV": -0.861, "slab_gap_eV": 4.454, "highest_filled_state_shares": {"O": 0.95, "Si": 0.03, "Hf": 0.0, "Y": 0.02}, "lowest_empty_state_shares": {"O": 0.39, "Si": 0.0, "Hf": 0.61, "Y": 0.0}, "threshold_shift_V": -0.126, "largest_force_left_eV_per_angstrom": 0.105, "dopants": {"Y": {"effective_coordination_number": 4.97, "oxygen_bond_angstrom": 2.233, "share_of_its_oxygens_on_Si": 0.33, "share_of_its_oxygens_on_Hf": 0.72}}, "Si_O_Si_bridges": 44, "oxygens_on_one_Si": 8, "O_O_bonds": 0}, "structure_from_the_learned_potentials": {"cell_angstrom": [10.5, 10.5, 28.0], "elements": "O O O O O O Si O O O O Si O Si O O O O O O Si Si O O O Si O O Si Si O O Si O O O Si Si O O O Si O Si O Si O O O O O Si Si Si O O Si Si O Si O Si O Si O O O Si O O O Si O O O Hf O O O Hf Hf Hf O O O Hf Hf O O O O O O O O O O O Hf O O Hf O Hf O Hf O O Hf Hf O O Hf O O Hf Hf Hf O O O O O Hf Hf Hf O O O O O O Hf O O O Hf Hf O O Hf Hf O O O O O Y O Y O O Y Y", "tags": "1000110101101101010001000110101111010011010010111001100011011011001000101211222212112122121222211111122121122121211221122221211112122112111222121111111111", "positions_angstrom": [[2.579, 5.371, 12.391], [0.661, 9.747, 8.248], [6.392, 0.08, 5.984], [7.056, 6.276, 7.873], [8.618, 9.582, 10.13], [6.601, 4.494, 9.782], [3.548, 4.322, 8.495], [9.867, 9.246, 12.384], [1.014, 5.761, 5.626], [2.151, 8.76, 10.345], [6.044, 6.622, 16.956], [2.032, 4.522, 5.924], [5.524, 5.77, 11.688], [6.993, 9.546, 9.957], [0.21, 8.219, 6.13], [8.417, 2.194, 9.556], [8.786, 9.761, 6.973], [3.347, 5.107, 9.9], [6.623, 9.384, 8.398], [3.448, 2.837, 9.143], [7.683, 5.137, 8.804], [5.561, 7.425, 11.871], [4.848, 4.446, 7.526], [6.923, 8.059, 6.048], [3.56, 4.6, 5.273], [10.375, 6.088, 9.65], [3.711, 3.542, 14.102], [0.083, 6.417, 8.037], [1.611, 10.044, 9.522], [8.781, 2.547, 7.998], [6.336, 7.77, 13.239], [2.198, 2.998, 11.573], [2.67, 8.779, 11.882], [4.02, 7.908, 11.986], [0.452, 0.403, 5.87], [8.766, 1.099, 11.82], [10.4, 6.648, 6.427], [6.131, 1.59, 6.551], [0.832, 4.936, 10.268], [9.678, 6.757, 13.334], [1.228, 3.154, 5.476], [2.248, 4.504, 11.037], [7.602, 1.926, 7.11], [0.953, 1.858, 6.436], [10.475, 7.304, 10.738], [5.069, 4.354, 5.919], [8.804, 5.745, 9.784], [6.293, 8.277, 10.688], [6.757, 2.961, 11.714], [2.431, 1.623, 7.046], [10.278, 2.245, 7.491], [9.608, 10.326, 11.201], [7.572, 1.754, 10.892], [3.51, 1.493, 8.238], [5.62, 2.829, 5.599], [5.017, 1.381, 7.704], [8.591, 5.554, 13.658], [6.662, 4.624, 11.399], [8.871, 6.285, 5.94], [3.004, 4.984, 13.919], [0.528, 0.295, 10.528], [7.275, 6.494, 6.282], [7.877, 5.244, 12.236], [10.446, 7.73, 12.292], [2.263, 4.556, 7.536], [8.531, 4.134, 7.866], [6.537, 0.535, 10.522], [10.399, 9.663, 6.803], [6.222, 5.468, 5.527], [3.064, 0.186, 9.047], [6.625, 9.292, 17.479], [7.186, 9.444, 6.863], [4.464, 8.651, 15.445], [4.151, 10.235, 22.715], [4.012, 9.113, 18.176], [9.555, 7.866, 18.547], [9.387, 2.588, 20.714], [7.647, 7.795, 22.67], [7.653, 10.238, 22.718], [5.898, 3.836, 22.298], [5.763, 2.804, 18.479], [7.65, 1.178, 21.193], [7.727, 4.03, 18.783], [9.629, 1.501, 16.982], [4.148, 2.542, 22.665], [0.66, 0.104, 17.376], [4.153, 6.422, 21.192], [9.4, 0.058, 20.904], [4.055, 3.812, 18.209], [4.147, 4.986, 22.723], [9.278, 9.533, 17.326], [2.393, 2.582, 20.712], [0.653, 4.982, 22.727], [9.395, 7.836, 20.712], [5.902, 0.059, 20.9], [0.854, 9.12, 18.684], [7.698, 1.41, 18.849], [4.117, 6.144, 14.412], [2.56, 2.628, 18.653], [7.661, 6.887, 18.983], [0.836, 3.788, 18.373], [5.902, 9.087, 22.29], [5.896, 2.586, 20.71], [5.704, 7.132, 14.998], [7.648, 4.987, 22.727], [9.484, 2.853, 18.566], [7.532, 5.902, 14.88], [0.643, 2.54, 22.668], [9.397, 3.837, 22.302], [5.744, 7.866, 18.546], [5.902, 5.306, 20.908], [5.616, 1.28, 16.99], [7.65, 6.426, 21.198], [4.135, 6.696, 19.123], [0.571, 1.346, 19.084], [2.404, 9.084, 22.29], [0.654, 6.42, 21.195], [7.674, 0.391, 17.096], [2.418, 1.289, 17.17], [2.409, 7.831, 20.706], [7.642, 2.544, 22.67], [4.157, 7.793, 22.663], [9.401, 5.31, 20.915], [2.486, 7.846, 18.62], [4.15, 1.173, 21.19], [9.42, 2.537, 15.122], [2.182, 6.955, 16.904], [1.957, 9.606, 16.093], [0.631, 6.609, 19.05], [0.658, 7.79, 22.662], [4.095, 0.973, 14.803], [2.401, 5.304, 20.905], [9.401, 9.089, 22.295], [0.568, 1.771, 14.522], [6.325, 3.819, 16.661], [0.651, 10.231, 22.721], [7.668, 5.318, 17.199], [3.897, 10.438, 16.49], [1.745, 5.357, 14.876], [2.398, 0.056, 20.901], [0.649, 1.172, 21.195], [2.399, 3.836, 22.298], [2.734, 10.195, 12.571], [5.902, 7.835, 20.706], [7.68, 1.442, 15.227], [9.297, 3.962, 16.693], [1.523, 7.901, 12.801], [2.408, 1.706, 13.338], [4.216, 1.465, 19.172], [0.701, 5.365, 16.88], [9.316, 4.171, 14.025], [9.37, 6.586, 17.022], [5.59, 2.494, 15.089], [2.461, 7.773, 14.965]]}, "structure_after_r2SCAN": {"cell_angstrom": [10.5, 10.5, 28.0], "elements": "O O O O O O Si O O O O Si O Si O O O O O O Si Si O O O Si O O Si Si O O Si O O O Si Si O O O Si O Si O Si O O O O O Si Si Si O O Si Si O Si O Si O Si O O O Si O O O Si O O O Hf O O O Hf Hf Hf O O O Hf Hf O O O O O O O O O O O Hf O O Hf O Hf O Hf O O Hf Hf O O Hf O O Hf Hf Hf O O O O O Hf Hf Hf O O O O O O Hf O O O Hf Hf O O Hf Hf O O O O O Y O Y O O Y Y", "tags": "1000110101101101010001000110101111010011010010111001100011011011001000101211222212112122121222211111122121122121211221122221211112122112111222121111111111", "positions_angstrom": [[2.808, 5.455, 12.351], [0.661, 9.747, 8.248], [6.392, 0.08, 5.984], [7.056, 6.276, 7.873], [8.642, 9.582, 10.126], [6.634, 4.442, 9.778], [3.548, 4.322, 8.495], [9.894, 9.242, 12.405], [1.014, 5.761, 5.626], [2.264, 8.696, 10.242], [6.43, 6.582, 16.83], [2.032, 4.522, 5.924], [5.594, 5.755, 11.65], [7.021, 9.546, 9.947], [0.21, 8.219, 6.13], [8.445, 2.178, 9.554], [8.786, 9.761, 6.973], [3.39, 5.16, 9.858], [6.623, 9.384, 8.398], [3.448, 2.837, 9.143], [7.683, 5.137, 8.804], [5.673, 7.402, 11.836], [4.848, 4.446, 7.526], [6.923, 8.059, 6.048], [3.56, 4.6, 5.273], [10.389, 6.129, 9.649], [4.173, 3.558, 13.845], [0.083, 6.417, 8.037], [1.639, 10.003, 9.503], [8.781, 2.547, 7.998], [6.584, 7.73, 13.113], [2.301, 3.092, 11.56], [2.806, 8.789, 11.766], [4.14, 7.915, 12.04], [0.452, 0.403, 5.87], [8.818, 1.088, 11.812], [10.4, 6.648, 6.427], [6.131, 1.59, 6.551], [0.884, 5.045, 10.332], [9.885, 6.698, 13.205], [1.228, 3.154, 5.476], [2.329, 4.599, 11.04], [7.602, 1.926, 7.11], [0.953, 1.858, 6.436], [10.495, 7.418, 10.648], [5.069, 4.354, 5.919], [8.819, 5.759, 9.772], [6.315, 8.258, 10.616], [6.816, 2.936, 11.741], [2.431, 1.623, 7.046], [10.278, 2.245, 7.491], [9.642, 10.304, 11.204], [7.618, 1.734, 10.892], [3.51, 1.493, 8.238], [5.62, 2.829, 5.599], [5.017, 1.381, 7.704], [8.826, 5.492, 13.514], [6.716, 4.595, 11.391], [8.871, 6.285, 5.94], [3.371, 4.96, 13.809], [0.577, 0.223, 10.543], [7.275, 6.494, 6.282], [7.957, 5.213, 12.18], [10.561, 7.772, 12.221], [2.263, 4.556, 7.536], [8.531, 4.134, 7.866], [6.565, 0.524, 10.542], [10.399, 9.663, 6.803], [6.222, 5.468, 5.527], [3.064, 0.186, 9.047], [7.053, 9.267, 17.153], [7.186, 9.444, 6.863], [4.845, 8.671, 15.266], [4.62, 10.277, 22.484], [4.471, 9.156, 17.966], [10.013, 7.903, 18.324], [9.856, 2.63, 20.483], [8.116, 7.836, 22.439], [8.122, 10.279, 22.487], [6.367, 3.878, 22.067], [6.218, 2.813, 18.245], [8.119, 1.219, 20.962], [8.177, 4.052, 18.581], [10.032, 1.519, 16.785], [4.617, 2.584, 22.434], [1.093, 0.149, 17.145], [4.622, 6.464, 20.961], [9.869, 0.1, 20.673], [4.516, 3.836, 17.97], [4.616, 5.027, 22.492], [9.712, 9.564, 17.135], [2.862, 2.624, 20.482], [1.122, 5.024, 22.496], [9.864, 7.878, 20.481], [6.371, 0.101, 20.67], [1.317, 9.158, 18.433], [8.122, 1.41, 18.628], [4.454, 6.136, 14.322], [3.024, 2.665, 18.426], [8.123, 6.939, 18.771], [1.277, 3.801, 18.2], [6.372, 9.129, 22.059], [6.365, 2.627, 20.479], [6.041, 7.118, 14.911], [8.117, 5.028, 22.496], [9.928, 2.871, 18.353], [7.855, 5.876, 14.775], [1.112, 2.582, 22.437], [9.866, 3.878, 22.071], [6.193, 7.905, 18.342], [6.371, 5.348, 20.677], [6.06, 1.281, 16.752], [8.119, 6.467, 20.967], [4.589, 6.743, 18.894], [1.028, 1.363, 18.853], [2.873, 9.126, 22.059], [1.123, 6.461, 20.964], [8.098, 0.392, 16.865], [2.868, 1.324, 16.945], [2.878, 7.873, 20.475], [8.111, 2.585, 22.439], [4.626, 7.834, 22.432], [9.87, 5.351, 20.684], [2.946, 7.891, 18.385], [4.619, 1.215, 20.959], [9.831, 2.536, 14.94], [2.606, 7.013, 16.662], [2.385, 9.657, 15.857], [1.096, 6.648, 18.823], [1.127, 7.832, 22.431], [4.532, 0.986, 14.575], [2.87, 5.346, 20.674], [9.87, 9.13, 22.064], [0.981, 1.736, 14.408], [6.802, 3.786, 16.435], [1.12, 10.273, 22.49], [8.105, 5.338, 16.999], [4.34, 10.48, 16.284], [2.123, 5.17, 14.804], [2.867, 0.098, 20.67], [1.118, 1.214, 20.964], [2.868, 3.877, 22.067], [2.925, 10.237, 12.364], [6.372, 7.876, 20.475], [8.118, 1.421, 15.007], [9.748, 3.99, 16.487], [1.637, 7.976, 12.693], [2.782, 1.73, 13.205], [4.674, 1.491, 18.934], [1.135, 5.393, 16.744], [9.56, 4.099, 13.775], [9.801, 6.621, 16.811], [6.055, 2.486, 14.825], [2.842, 7.841, 14.747]]}, "run_times": ["melt and quench of 2 cells with the learned potential PET-MAD, 64 runs (154 atoms): 2,004 to 4,438 s each on 4 vCPUs (AMD EPYC, Intel Xeon).", "r²SCAN relaxation, 128 runs (154 atoms): 98 to 738 s each on 16 vCPUs (AMD EPYC, Intel Xeon).", "HSE06 single point, 4 runs (154 atoms): 364 to 607 s each on 16 vCPUs (AMD EPYC)."]}